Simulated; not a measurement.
{"molecule": "GaMeI2", "what": "The cross section and rate for the ionisation of diiodo(methyl)gallium by electrons, with its polarisability, in the gas", "formula": "CH3GaI2", "ligands": {"Me": "methyl"}, "about": "Each species is calculated as one molecule in vacuum, in its lowest form found. Molecules are chosen to fill series, and some have never been made.", "series": ["The ions of MMeI2, in the gas", "The ions of GaI2X, in the gas", "The ions of GaMeX2, in the gas", "The ions of GaMe₃₋ₙIₙ, in the gas", "The ions of GaMeIₙ, in the gas"], "method": {"structure": "The lowest form found of the neutral, a singlet, from starts that the learned potential OrbMol-v2 proposed. It was relaxed in ωB97X-D3(BJ), in PySCF.", "cross_section": "The binary-encounter-Bethe (BEB) model of Kim and Rudd (Phys. Rev. A 50, 3954), a formula with no fitted constant, on the binding and kinetic energies of Hartree–Fock orbitals from PySCF 2.15.1. Those are in def2-TZVP. The level with the largest share (83%) of the orbital that ωB97X-D3(BJ)'s ion lacks is moved to ωB97M-V's vertical ionisation energy, as is any that lies above that, and the others keep Hartree–Fock's energies, which are often too deep. The rates depend strongly on those levels, so they're rougher than the peak. It's the total over all the ions that a collision gives, but leaves out excitation followed by autoionisation. Orbitals of like energies are listed together. Atoms beyond Ne have that basis uncontracted, and SBKJC core potentials, after Huo and Kim (Chem. Phys. Lett. 319, 576). Ionisation from those cores is left out.", "on_G₀W₀'s_levels": "The same sum, on ωB97X-D3(BJ)'s orbitals in that basis, with their binding energies from PySCF's G₀W₀ (density-fitted, by analytic continuation), and with no level moved. Each estimates a band of the photoelectron spectrum, without spin–orbit coupling, though beyond about 20 eV a real band often breaks up into satellites. Levels that DFT puts deeper than 40 eV only keep DFT's energies, and are marked so. A level's make-up is Löwdin's, in the free atoms' orbitals.", "dipole_and_polarisability": "ωB97M-V without its VV10 term, in PySCF, with all electrons in x2c-TZVPPall and diffuse functions. The polarisability is the electronic part alone, from the dipole in small static fields."}, "checks_against_measurements": ["On 13 measured peak cross sections of main-group molecules (etchants, CO2 and halides of Si, Ga, Ge and Sn), BEB on Hartree–Fock's levels is off by a mean of 1.54 Å² (20.6%), and it misses the limits that were set beforehand (20% in values, 50% in their differences, and 85% of those with the right sign). Its mean signed error is -9.8%, and its largest is 3.71 Å². Its differences between related molecules are 38% off, and 10 of the 11 that are clearly not zero have the right sign. On those 13, BEB on G₀W₀'s levels is off by 22.7%, and misses the limits too. On 7 more (alcohols, oxides of nitrogen and C2H2), which are too few to judge, the two are off by 12.5% and 20.6%, or 16.1% and 19.5% with a rough value for SiMe4.", "The rates, and the cross sections away from the peak, aren't checked.", "On 240 measured photoelectron bands up to 20 eV, of 50 small closed-shell molecules with no metal (matched in order), G₀W₀ is off by a mean of 0.24 eV (1.6%) and at most 1.0 eV, which passes the limit of 3% that was set beforehand. On 58 measured first bands of closed shells, many with heavy atoms, G₀W₀ is off by a mean of 0.15 eV (1.3%) and at most 0.5 eV, which passes the limit of 3% that was set beforehand. Radicals' aren't checked.", "On 16 measured polarisabilities (of hydrides, halides, three metallocenes and OsO4), ωB97M-V is off by a mean of 0.31 Å³ (3.6%), which passes the limit of 6% that was set beforehand, as do its trends. It had no case like this one, so this counts as unchecked."], "vertical_ionisation_energy_eV": {"ωB97M-V": 9.35, "PBE0-D3(BJ)": 9.07, "r²SCAN-D4": 8.96, "B2GP-PLYP-D3(BJ)": 9.28, "CCSD(T)": 9.33}, "Hartree–Fock_orbitals_[binding_eV,kinetic_eV,electrons]": [[9.9, 14.6, 2, "moved to the ionisation energy"], [10.2, 13.8, 2], [10.2, 19.0, 2], [10.7, 12.7, 2], [11.5, 17.6, 2], [12.0, 21.2, 2], [15.4, 20.0, 2], [15.7, 26.1, 4], [24.0, 13.7, 2], [24.5, 13.8, 2], [26.0, 35.6, 2], [33.4, 350.0, 10], [124.6, 166.8, 6], [180.6, 88.6, 2], [305.7, 435.9, 2]], "BEB_cross_section_Å²": {"10 eV": 0.151, "12 eV": 1.54, "15 eV": 4.33, "20 eV": 8.35, "30 eV": 12.9, "50 eV": 15.8, "70 eV": 15.8, "100 eV": 14.7, "200 eV": 11.1, "500 eV": 6.35, "1000 eV": 3.86}, "its_peak": {"eV": 60, "Å²": 16.0}, "BEB_rate_coefficient_for_Maxwellian_electrons_m³_per_s": {"kT = 2 eV": {"value": 7.4e-16, "with_the_methods'_highest_and_lowest_ionisation_energies": [7.4e-16, 8.3e-16]}, "kT = 3 eV": {"value": 5.5e-15, "with_the_methods'_highest_and_lowest_ionisation_energies": [5.5e-15, 5.8e-15]}, "kT = 5 eV": {"value": 3.1e-14, "with_the_methods'_highest_and_lowest_ionisation_energies": [3.1e-14, 3.2e-14]}, "kT = 10 eV": {"value": 1.4e-13, "with_the_methods'_highest_and_lowest_ionisation_energies": [1.4e-13, 1.4e-13]}}, "on_G₀W₀'s_levels": {"G₀W₀_levels_[binding_eV,kinetic_eV,electrons,make-up]": [[9.6, 15.2, 2, "99% I 5p"], [9.8, 14.4, 2, "99% I 5p"], [9.8, 21.2, 2, "84% I 5p"], [10.4, 13.3, 2, "87% I 5p"], [11.1, 19.0, 2, "79% I 5p"], [11.4, 21.8, 2, "44% I 5p, 31% C 2p"], [14.5, 20.9, 2, "33% Ga 4s, 31% I 5p"], [14.8, 26.9, 4, "58% C 2p, 36% H 1s"], [20.7, 19.7, 2, "83% I 5s"], [21.5, 27.3, 2, "54% I 5s"], [22.5, 35.0, 2, "32% C 2s, 26% I 5s"], [27.1, 347.9, 10, "98% Ga 3d"], [106.5, 165.6, 6, "100% Ga 3p", "DFT's"], [157.4, 87.9, 2, "99% Ga 3s", "DFT's"], [279.9, 435.5, 2, "99% C 1s", "DFT's"]], "BEB_cross_section_Å²": {"10 eV": 0.14, "12 eV": 1.85, "15 eV": 4.78, "20 eV": 9.04, "30 eV": 14.0, "50 eV": 17.0, "70 eV": 17.0, "100 eV": 15.8, "200 eV": 11.9, "500 eV": 6.87, "1000 eV": 4.18}, "its_peak": {"eV": 59, "Å²": 17.1}, "BEB_rate_coefficient_for_Maxwellian_electrons_m³_per_s": {"kT = 2 eV": 8.4e-16, "kT = 3 eV": 6.1e-15, "kT = 5 eV": 3.4e-14, "kT = 10 eV": 1.5e-13}, "agreement": "Its first level, at 9.60 eV, is within 1% of ωB97M-V's vertical ionisation energy without its spin–orbit shift. Its peak is 7% above that on Hartree–Fock's levels, and its rate at kT = 3 eV is 11% above theirs."}, "in_ωB97M-V": {"dipole_moment_D": 2.12, "mean_polarisability_Å³": 17.0}, "atoms_in_ωB97X-D3(BJ)_Å": "Ga 0.000 0.000 0.000; C -1.007 -0.910 -1.398; H -1.700 -0.200 -1.855; H -0.329 -1.271 -2.173; H -1.577 -1.743 -0.984; I 1.921 1.449 -0.511; I -0.569 -0.194 2.385", "run_times": ["ωB97X-D3(BJ) relaxations of a neutral species, with its vibrations, and its single points in four functionals and with spin–orbit coupling, and its ions at that structure, its Hartree–Fock orbitals and its dipole in small fields, in PySCF (7 atoms): 478 s on 8 vCPUs (AMD EPYC).", "ωB97X-D3(BJ) single points of a neutral and its cation, with the neutral's Hartree–Fock orbitals and G0W0 levels, in PySCF (7 atoms): 110 s on 4 vCPUs (AMD EPYC)."]}